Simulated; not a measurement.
{"formula": "Al2GeO5", "space_group": "Cmcm", "property": "Seebeck coefficient against doping and temperature", "of": {"carriers": "electrons"}, "method": {"name": "Boltzmann equation at a constant relaxation time, on r²SCAN's bands with spin–orbit coupling", "program": "The DFT code and BoltzTraP2 26.3.1", "known_error": "In our only tests with gaps over 1 eV in r²SCAN, on three oxides and TiCoSb, whose gaps reach 2.2 eV, it fell short of all 14 measured coefficients, typically by a third. Our checks add no k-points between the lines that a note describes, so a value can occasionally be off by several times what they show, above all where many bands cross near an edge, as in a supercell."}, "notes": ["Each mass is that of one parabolic band with as many electrons and the same conductivity or Seebeck coefficient.", "The values without an axis are for grains of all orientations side by side.", "While one sign of carrier conducts, the coefficient depends on how the relaxation time changes with energy, and not on its length. The second set of values has scattering in proportion to the density of states, which in doped crystals missed measurements by more, nearly always falling short, and sometimes had the wrong sign.", "The highest power factor is sought among the dopings of 10¹⁷ to 10²¹ per cm³ that give the coefficient the carriers' own sign, and leave the Fermi level within 0.5 eV of the gap.", "Doping only moves the Fermi level in the static crystal's bands, which is crude at 10²¹ per cm³. Phonon drag and polarons are left out, and whether the crystal can be so doped or so heated isn't calculated.", "The remaining notes are on the crystal's structure and ground state.", "The gap in r²SCAN is typically 20 to 30% too narrow, by our tests."], "caution": "Some of these results are doubtful; see the notes after them.", "structure": {"cell": {"a": 3.58, "b": 9.339, "c": 9.429}, "sites": [["Al", "8f", 0, 0.1371, 0.0617], ["Ge", "4c", 0, 0.8165, 0.25], ["O", "4c", 0, 0.2464, 0.25], ["O", "8f", 0, 0.0497, 0.6145], ["O", "8f", 0, 0.3121, 0.5782]], "relaxed_in": "r²SCAN", "starting_structure": "a calculated one from the Alexandria database"}, "values": {"net_doping_per_cm3": [1e+18, 1e+19, 1e+20, 1e+21], "seebeck_coefficient_microvolt_per_K": {"300 K": [-394, -204, -64, null], "600 K": [-485, -290, -119, null], "900 K": [-541, -344, -163, null]}, "seebeck_coefficient_with_scattering_by_density_of_states_microvolt_per_K": {"300 K": [-347, -162, -38, null], "600 K": [-434, -240, -77, null], "900 K": [-484, -288, -109, null]}, "seebeck_coefficient_by_axis_microvolt_per_K": {"a": {"300 K": [-395, -205, -66, null], "600 K": [-488, -293, -123, null], "900 K": [-547, -351, -172, null]}, "b": {"300 K": [-393, -203, -63, null], "600 K": [-483, -288, -115, null], "900 K": [-534, -338, -154, null]}, "c": {"300 K": [-393, -203, -63, null], "600 K": [-483, -288, -117, null], "900 K": [-538, -342, -160, null]}}, "conductivity_over_relaxation_time_1e18_per_ohm_m_s": {"300 K": [0.06, 0.59, 5.5, null], "600 K": [0.057, 0.56, 5.3, null], "900 K": [0.053, 0.53, 5.0, null]}, "conductivity_over_relaxation_time_by_axis_1e18_per_ohm_m_s": {"a": {"300 K": [0.065, 0.64, 6.1, null], "600 K": [0.063, 0.62, 6.0, null], "900 K": [0.06, 0.6, 5.8, null]}, "b": {"300 K": [0.051, 0.5, 4.6, null], "600 K": [0.048, 0.47, 4.4, null], "900 K": [0.044, 0.44, 4.1, null]}, "c": {"300 K": [0.063, 0.62, 5.7, null], "600 K": [0.059, 0.59, 5.5, null], "900 K": [0.055, 0.55, 5.2, null]}}, "fermi_level_above_the_conduction_band_bottom_eV": {"300 K": [-0.05, 0.02, 0.16, null], "600 K": [-0.16, -0.04, 0.14, null], "900 K": [-0.29, -0.11, 0.12, null]}, "conductivity_mass_in_electron_masses": {"300 K": [0.47, 0.48, 0.52, null], "600 K": [0.5, 0.5, 0.53, null], "900 K": [0.53, 0.53, 0.56, null]}, "seebeck_mass_in_electron_masses": {"300 K": [0.46, 0.46, 0.47, null], "600 K": [0.47, 0.47, 0.48, null], "900 K": [0.48, 0.48, 0.49, null]}, "highest_power_factor_over_relaxation_time_1e10_W_per_m_K2_s": {"300 K": 2.8, "600 K": 7.5, "900 K": 14}, "doping_at_that_power_factor_per_cm3": {"300 K": 3e+19, "600 K": 8e+19, "900 K": 2e+20}, "seebeck_coefficient_at_that_power_factor_microvolt_per_K": {"300 K": -130, "600 K": -136, "900 K": -135}, "gap_of_these_bands_eV": 4.88}, "ground_state": {"method": "r²SCAN", "program": "dft", "energy_above_hull_meV_per_atom": 58, "magnetic_order": "none"}, "notes_on_the_results": {"notes": ["The bands have a gap of 4.88 eV, against a gap of 4.88 eV without spin–orbit coupling.", "Within 0.3 eV of their bottom, the conduction bands have minima at Γ (one valley).", "The sums count the calculated bands' states within 1.2 eV of the band edges, with BoltzTraP2's limit on the Fermi function's argument (fd._FD_XMAX) set to 60. For the second set, our script finds the mean squared velocity at each energy in bins of 0.005 meV, on up to eight randomly shifted k-meshes.", "BoltzTraP2 interpolated the bands from 692 k-points that symmetry leaves distinct, and misses further points near the edges by about 1 meV. The crystal's lattice planes lie up to 9.4 Å apart, so each k-point near a band edge was put on a line of 12 across the zone, at right angles to those planes. As a check, the sums were repeated with lines of half as many, and with a Fourier series that is smoother from one line to the next, each time with other random shifts. That changes the given tables of Seebeck coefficients and conductivities by 3% or less, with a coefficient's size taken as at least 86 μV/K and at most 500.", "A null Seebeck coefficient at one doping is where the Fermi level would lie over 0.5 eV beyond the gap, which wasn't calculated.", "The remaining notes are on the crystal's structure and ground state.", "The crystal lies 58 meV per atom above another structure of this formula, one built by analogy with a form of Al₂SiO₅, in space group P-1."]}, "run_times": {"this_property": ["r²SCAN+SOC single point with band energies, 3 runs (16 atoms, 80 k-points): from 10 s (bands at 27 k-points) to 21 s (bands at 127 k-points) on 16 vCPUs (AMD EPYC), summing to 46 s.", "r²SCAN+SOC single point with band energies, 3 runs (16 atoms, 80 k-points): from 23 s (bands at 168 k-points) to 63 s (bands at 169 k-points) on 16 vCPUs (Intel Xeon), summing to 2.2 min.", "BoltzTraP2, band interpolation and Boltzmann transport, 3 runs (16 atoms, 12 bands): from 20 s (404 irreducible k-points) to 27 s (692 irreducible k-points) on 4 vCPUs (AMD EPYC), summing to 73 s.", "BoltzTraP2, band interpolation and search for valleys (16 atoms, 12 bands, 192 irreducible k-points): 3 s on 4 vCPUs (Intel Xeon).", "Together these used 53 vCPU-minutes."]}}